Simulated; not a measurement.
{"formula": "BaTiO3", "space_group": "R3m", "property": "point defect", "of": {"defect": "interstitial O"}, "method": {"name": "r²SCAN supercell at one k-point, searched from several starting structures in PBEsol, corrected for its size, and set against HSE06's band edges, with the energies of the states that are stable or nearly so from a larger supercell of 130 atoms", "program": "VASP 6.6.1, with our DFT code for the band edges and the permittivity, and pydefect 0.10.1 for the correction", "known_error": "This sort of defect wasn't checked systematically, but donors' levels deeper than 0.1 eV were 0.4 eV from measured ones on average, and anion vacancies' 0.6 eV; formation energies were 0.5 eV off for Schottky and Frenkel pairs, nearly all in halides, and a like calculation of neutral oxygen vacancies was 0.8 eV off; those tests had no larger supercell."}, "notes": ["Charges from +2 to −2 were calculated, in a supercell of 60 atoms whose images lie 9.8 Å apart. There, at one mean-value k-point, away from Γ, VASP relaxed 26 defect structures with PBEsol, and then, with r²SCAN, the best at each charge that the defect held. A relaxation stops, often at its first step in the second functional, once it is predicted to gain under 4 meV more in the first or 8 meV in the second, and that gain is counted. One that runs out of steps may have up to 50 meV left. The size correction (after Kumagai and Oba) uses a static permittivity of 24 to 46 by axis.", "O₂ is taken as no richer than at 1000 K and 1 bar, and all else is at 0 K.", "Each charge's spin was chosen in PBEsol, at a k-point that splits degenerate levels, so a higher one may be the true one. Only its likeliest places were calculated, so a lower one may have been missed. Only the nearest neighbours are listed, so longer bonds may be left out. In such a compound of Ti, HSE06's gap may be too wide as well as too narrow, and the levels' depths err with it. The edges' error also passes into the formation energies of charged states, and of those with a shallow or localised carrier.", "The remaining notes are on the crystal's structure and ground state.", "The gap in r²SCAN is typically 20 to 30% too narrow, by our tests."], "caution": "Some of these results are doubtful; see the notes after them.", "values": {"host_band_gap_eV": 3.96, "stable_charges": [1, 0, -2], "further_charges_may_be_stable": true, "transition_levels": [{"charges": "+1/0", "above_valence_band_eV": 0.95, "below_conduction_band_eV": 3.01}, {"charges": "0/-2", "above_valence_band_eV": 2.77, "below_conduction_band_eV": 1.2}], "formation_energy_with_fermi_level_at_valence_band_top_eV": {"+1": 2.06, "0": 3.02, "-1": 6.47, "-2": 8.55}, "formation_energy_with_fermi_level_in_mid_gap_eV": 3.02, "growth_for_these_energies": {"favours_the_defect": "most", "chemical_potentials_from_elements_at_0_K_eV": {"O": -1.1}, "in_equilibrium_with": ["O₂ gas at 1000 K and 1 bar"]}, "opposite_growth": {"chemical_potentials_from_elements_at_0_K_eV": {"O": -5.41}, "in_equilibrium_with": ["solid Ti₂O from the Materials Project", "solid Ba₂TiO₄ from the Materials Project"], "adds_to_formation_energy_eV": 4.31}, "unpaired_electrons": {"+1": 1, "0": 0, "-2": 0}, "capture_of_a_carrier": {"charge_before": 1, "captures": "electron", "zero_phonon_line_eV": 3.01, "relaxation_energy_eV": 0.89, "mean_phonon_energy_meV": 85, "huang_rhys_factor": 10.5, "classical_barrier_to_nonradiative_capture_eV": 1.26, "emission_peak_if_radiative_eV": 2.12, "emission_width_at_300_K_eV": 0.67}}, "structure": {"cell": {"a": 5.68, "c": 6.994}, "sites": [["Ba", "3a", 0, 0, 0], ["Ti", "3a", 0, 0, 0.4865], ["O", "9b", 0.1635, 0.8365, 0.3496]], "relaxed_in": "r²SCAN", "starting_structure": "a measured one from the Crystallography Open Database"}, "ground_state": {"method": "r²SCAN", "program": "our DFT code", "energy_above_hull_meV_per_atom": 0, "magnetic_order": "none"}, "notes_on_the_results": {"notes": ["Aligned by the mean electrostatic potential, HSE06's valence-band top lies 0.71 eV below r²SCAN's, and its conduction-band bottom 0.42 eV above r²SCAN's, whose gap is 2.82 eV with the supercell's settings. Unless it is said below, a deep level stays put while those edges move, so its depth changes by that edge's shift.", "With r²SCAN, VASP also relaxed the states that are stable or nearly so in a larger supercell, of 130 atoms whose images lie 12.7 Å apart, and corrected them likewise. That changed their energies by +0.21 eV at +2, +0.10 eV at +1, +0.10 eV at 0, +0.10 eV at −1 and +0.26 eV at −2. The results include those changes, while the structures, the relaxation that follows a capture and any other state's energy are the first cell's. Counting from the valence-band top, the first cell alone gave (+2/+1) at 0.53 eV; (+1/0) at 0.95 eV; (0/−2) at 2.68 eV. Not all of that is settled. A still larger cell might move (+2/+1) by up to as much again, either way.", "The level (0/−2) takes more than one electron at once (negative U), and there the charge −1 lies 0.69 eV higher. It isn't clear whether one of its orbitals shifts with a band edge from r²SCAN to HSE06, which leaves its level (+2/+1) unsettled.", "At a charge of −2, it has 2 Ti at 1.93 Å, 1 O at 2.14 Å and 2 Ba at 2.45 Å, and one O atom has moved 1.1 Å away from it. At a charge of 0, it has 1 O at 1.46 Å. At a charge of +1, with one unpaired electron and 61% of the atoms' spin on two O, it has 1 O at 1.34 Å. At a charge of +2, it has 1 O at 1.34 Å.", "From its element at 0 K, whatever else that would form, it costs 1.10 eV less.", "At a charge of +1 the defect can capture an electron from the conduction-band bottom, which frees 3.01 eV. The atoms then move, by 2.4 amu^½ Å in mass-weighted distance, and give 0.89 eV to phonons, so the emission peaks at 2.12 eV. Of that relaxation, 0.31 eV is the correction for the cell's size, mostly for the ions' polarisation beyond it. The motion and its forces are only those within the cell. By the forces that set off that motion, the phonons' mean energy is 85 meV, and so the Huang–Rhys factor is 11. That makes the band 0.65 eV wide at half its height in the cold, and 0.67 eV at 300 K. The two states' parabolas cross 1.3 eV up, which is the classical barrier to capture without light. Any error in HSE06's gap passes into these energies. Stiff modes rule the phonons' mean energy, so the Huang–Rhys factor is a lower bound. The electron is taken from its band's edge, though by this method it first traps itself in this crystal, by 0.27 eV, which would lower the zero-phonon line by as much. In our tests in GaN, this method's emission peaks were 0.15 to 0.9 eV too low.", "The energy at a charge of +2 turns on whether one of its orbitals shifts with a band edge from r²SCAN to HSE06, so neither that nor its levels are settled. Whether a charge more positive than +1 is stable isn't known, since that turns on an energy that this method can't give.", "These numbers aren't settled, and are only for information. With the Fermi level at the valence-band top, the formation energy came out at 1.65 eV at a charge of +2. Counted from the valence-band top, the runs put the level (+2/+1) at 0.42 eV."]}, "run_times": {"this_property": ["Our DFT code, r²SCAN single point, 2 runs (5 atoms): 6 s (128 k-points) and 8 s (9×9×9 k-mesh) on 4 vCPUs (AMD EPYC).", "Our DFT code, HSE06 single point with band energies (5 atoms, 128 k-points, bands at 2 k-points): 14 s on 16 vCPUs (AMD EPYC).", "Our DFT code, r²SCAN single point with band energies (5 atoms, 250 k-points, bands at 4 k-points): 6 s on 4 vCPUs (AMD EPYC).", "Our DFT code, r²SCAN DFPT Γ-point phonons, permittivity and Born charges with their ground state (5 atoms, 128 k-points, 128-point k-mesh for the density and further k-points of its own for the field's response): 19 s on 4 vCPUs (AMD EPYC).", "pydefect, finite-size charge corrections, 34 runs: 2 to 3 s each on 4 vCPUs, summing to 86 s.", "Its runs, timed or not, include those on the perfect crystal, and any on an element, but not those behind its hull of competing phases."]}}